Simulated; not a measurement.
{"property": "capture of carriers at a defect's level", "host": "α-Al₂O₃", "formula": "Al2O3", "space_group": "R-3c", "defect": "As on a site of O", "symbol": "As_O", "level": "(+5/+4)", "series": ["Capture at the levels of As_O in α-Al₂O₃", "Capture at the (+5/+4) level of As_O in α-Al₂O₃, alone and with a neighbouring defect", "Capture at the (+5/+4) level of defects on a site of O in α-Al₂O₃", "Capture at the (+5/+4) level of As on an anion's site, in several hosts"], "method": "Every value is calculated by DFT, and not measured, in our plane-wave PAW DFT code. Each is under its method's name: the screened hybrid HSE06; DD-r²SCAN, which is r²SCAN with a share of 1/ε∞ = 0.322 of unscreened exact exchange; the middle-range hybrid HISS; or plain r²SCAN, whose gap is too narrow. The cell has 190 sites, on r²SCAN's lattice, with one mean-value k-point and smooth cutoffs centred on 510 eV (HSE06 and HISS) and 540 eV (DD-r²SCAN and r²SCAN). Each charge's start came from a search of many sites, shapes and spins in r²SCAN and HSE06. HSE06 relaxed those starts. To find two states that a downhill path joins, one charge's structure is then given the other charge and relaxed. Each method relaxed both states at those spins, and followed each along the line through the minima, with closed shells kept unpolarised. Lower electronic states were searched for at both minima's structures, and not at the other points. The points take a looser SCF tolerance than the default, which moved a test's energy by under 0.2 meV. Where the carrier leaves its orbital on the defect, the difference of the two curves is extended as a straight line. Levels have Kumagai and Oba's correction (Phys. Rev. B 89, 195205), and count from that method's own band edges. The ions beyond the cell are added, as a second vibration that a point charge displaces, to the relaxation energies, Huang–Rhys factors, light, barriers and cross-sections. Cross-sections follow Alkauskas, Yan and Van de Walle (Phys. Rev. B 90, 075202), on each method's anharmonic curves. All take HSE06's electron–phonon coupling with the bands within 26 meV of the edge, uncorrected for the cell's charge, and a point charge's Sommerfeld factor at HSE06's harmonic mean mass. That analysis is by our own code. There is no spin–orbit coupling, dispersion term, vibrational entropy or narrowing of the gap by vibrations.", "lab_check": {"result": "This kind missed most of the marks that were set before it was compared with measurements. Only its levels passed. The figures are HSE06's, mostly for Si, Ge and GaN, and no gate oxide or silicon nitride was checked.", "levels": "Passed in HSE06 and DD-r²SCAN, and missed in the other two. 55 of 57 were found, and missed by 0.13 eV on average (10% of the gap), and by up to 0.67. DD-r²SCAN's missed by 0.13, HISS's by 0.18 and r²SCAN's by 0.28. Differences within a host missed by 0.14 eV, which is 90% of their mean size, though those over 0.2 eV had the right sign in 93% of pairs. The only three in oxides (Ga₂O₃ and ZnO) were all about 0.4 eV too shallow (34 to 71% of their depth). HSE06's gaps of GaN and AlN are 8% too narrow, and the other hybrids' 5 to 16% too wide. Oxides' gaps may be further off.", "relaxation_energies": "Missed. 20 were too large by 0.17 eV on average (53% of the measured mean), as an offset and not a factor, and the other hybrids' were larger still. In GaN about 0.07 eV of that comes from how the measured ones are defined. Changes within a host were good to 28%, and those over 0.1 eV had the right sign in 96% of pairs. Ten phonon energies were 37% too low, largely as they leave out the ions beyond the cell.", "light": "Missed. All 16 energies were too low, by 0.45 eV on average (17%; DD-r²SCAN's missed by 12% and HISS's by 11%) and by up to 1.3 in ZnO, though changes over 0.2 eV within a host all had the right sign. Ten widths in GaN were within 11% on average, but their order was unreliable.", "cross_sections": "Missed badly. 30 of 44 got a value. The 16 that release under three times their relaxation energy were off by a median factor of 10, and by up to 10⁵. The other 14 were off by a median factor of about 6,000, and by up to 10¹⁰ or more, nearly all too low, as were all 7 at attractive centres.", "barriers": "Missed. The cross-sections' own had a value for only 11, which missed by 0.02 eV on average, or as much as their size. Of the 16 classical barriers on the curves, 8 were under 0.1 eV, and the rest were 0.12 to 2.3 eV. So a high barrier or a small cross-section here doesn't show that the real capture is slow."}, "known_error": "A random sample, of 69 levels of 25 defects, was repeated in HSE06 in a cell about twice as large, at one k-point. In gaps over 2 eV the levels moved by 0.3% of the gap on average, the relaxation energies by 1.5% of their mean and the barriers by 5% of theirs. In narrower gaps those were 1.3%, 7% and 27%, the last mostly in a few cases. Cross-sections typically moved under twofold, but at worst by over 10⁵ (in Ge). By the later, fuller set of those repeats, about one in nine distances between the minima, and one in seven Huang–Rhys factors, moved by 10% or more. Searching 26 crossings in all coordinates changed their barriers by about 20% of their mean, and lowered 5 by over 0.1 eV. In a small cell, VASP's HSE06 repeated 172 sums of the two relaxation energies to 0.3% of their mean in the wider gaps, and to 0.5% in the narrower. In one more it ended in another electronic state, and was 55% higher. A barrier that rests on an extended curve is rough. Searching 47 defects again, with three times the random moves, found a state that was over 0.1 eV lower at 5 of their 154 stable charges (3%), all in oxides.", "definitions": "Q is the mass-weighted distance along the straight line from the higher charge's minimum (x = 0) to the lower's (x = 1). A charge's relaxation energy is its energy at the other's structure above its own minimum. Its phonon energy is from the cell's curvature along Q about that minimum, and its Huang–Rhys factor counts the phonons in its relaxation. A barrier on the curves is the least classical energy at which the two states meet, with the carrier at its band's edge. Tunnelling or a crossing off the line can make a real activation energy far lower, and a repulsive centre's field adds to it. Marcus's is (released − λ)²/4λ, for the mean relaxation energy λ, where the two are within twofold. A capture is inverted if it releases more than the final charge's relaxation energy. Light's energies are vertical ones, between the level and that band's edge. They're given where they lie in the gap and both charges keep the carrier on the defect, and don't show that it glows. A width is at half height, for a Gaussian. It takes one vibration along the line for all those in the cell, and so is narrower than they would give wherever soft and stiff ones both take part. A cross-section is for direct capture by many phonons alone, into one final structure, and is the coefficient over √(3kT/m), with the density-of-states mass. It leaves out capture through excited or hydrogen-like states, other vibrations, Auger capture and light, so a real one can be far larger. The carrier is taken to be in its band, though many oxides trap holes by themselves. A host's atom between the sites, with an empty site beside it, has sometimes just swung aside by about 1 Å, with its bonds whole. A small v is a vacancy.", "notes_with_values_in_HSE06_unless_they_name_another_method": ["Some of these results are doubtful; see the notes after them."], "band_gap_eV": {"HSE06": 8.11, "DD-r²SCAN": 10.15, "HISS": 9.45, "r²SCAN": 7.15}, "level_above_valence_band_eV": {"HSE06": 2.2, "DD-r²SCAN": 3.05, "HISS": 2.72, "r²SCAN": 1.39}, "distance_between_the_minima_u½Å": {"HSE06": 1.71, "DD-r²SCAN": 1.56, "HISS": 1.56, "r²SCAN": 1.67}, "longest_move_of_an_atom_Å": {"HSE06": 0.14, "DD-r²SCAN": 0.14, "HISS": 0.14, "r²SCAN": 0.14}, "part_of_each_relaxation_energy_from_ions_beyond_the_cell_eV": 0.39, "states": [{"charge": 5, "net_spin_μB": 0, "structure_in_HSE06": "One Al lies between the sites, with 6 O at 1.80 to 2.02 Å. One Al lies between the sites, with 6 O at 1.80 to 2.02 Å. One As lies between the sites, with 2 O at 1.70 Å. A 6-fold site of Al is empty, 1.57 Å from the Al, 4.22 Å from the Al and 1.36 Å from the As. A 6-fold site of Al is empty, 4.22 Å from the Al, 1.57 Å from the Al and 1.36 Å from the As. A 4-fold site of O is empty, 3.25 Å from the Al, 3.25 Å from the Al and 1.15 Å from the As.", "relaxation_energy_eV": {"HSE06": 1.26, "DD-r²SCAN": 1.31, "HISS": 1.32, "r²SCAN": 1.19}, "phonon_energy_meV": {"HSE06": 50, "DD-r²SCAN": 56, "HISS": 56, "r²SCAN": 50}, "Huang_Rhys_factor": {"HSE06": 21.0, "DD-r²SCAN": 20.0, "HISS": 20.0, "r²SCAN": 20.0}}, {"charge": 4, "net_spin_μB": 1, "structure_in_HSE06": "One Al lies between the sites, with 6 O at 1.80 to 2.06 Å. One Al lies between the sites, with 6 O at 1.80 to 2.07 Å. One As lies between the sites, with 2 O at 1.74 to 1.75 Å. A 6-fold site of Al is empty, 1.51 Å from the Al, 4.15 Å from the Al and 1.47 Å from the As. A 6-fold site of Al is empty, 4.16 Å from the Al, 1.50 Å from the Al and 1.25 Å from the As. A 4-fold site of O is empty, 3.18 Å from the Al, 3.18 Å from the Al and 1.15 Å from the As.", "relaxation_energy_eV": {"HSE06": 1.29, "DD-r²SCAN": 1.34, "HISS": 1.35, "r²SCAN": 1.24}, "phonon_energy_meV": {"HSE06": 52, "DD-r²SCAN": 58, "HISS": 58, "r²SCAN": 52}, "Huang_Rhys_factor": {"HSE06": 21.0, "DD-r²SCAN": 20.0, "HISS": 20.0, "r²SCAN": 20.0}}], "electron_capture": {"reaction": "As_O(+5) + e⁻ → As_O(+4)", "centre": "attractive", "energy_released_eV": {"HSE06": 5.92, "DD-r²SCAN": 7.1, "HISS": 6.72, "r²SCAN": 5.76}, "barrier_rests_on_an_extended_curve_in": "HSE06 and r²SCAN", "barrier_on_the_curves_eV": {"HSE06": "over 2.5", "DD-r²SCAN": "over 2.5", "HISS": "over 2.5", "r²SCAN": "over 2.5"}, "Marcus's_barrier_eV": {"HSE06": "over 2.5", "DD-r²SCAN": "over 2.5", "HISS": "over 2.5", "r²SCAN": "over 2.5"}, "emitted_light_eV": {"HSE06": 4.63, "DD-r²SCAN": 5.76, "HISS": 5.37, "r²SCAN": 4.52}, "its_width_at_0_K_eV": {"HSE06": 0.69, "DD-r²SCAN": 0.73, "HISS": 0.73, "r²SCAN": 0.68}, "absorbed_light_that_frees_the_carrier_eV": {"HSE06": 7.17, "DD-r²SCAN": 8.4, "HISS": 8.04, "r²SCAN": 6.96}, "doubts_on_the_cross_section": "In HSE06 the capture releases over three times its relaxation energy, where one vibration gives far too little, and other routes usually take over. An attractive centre often captures much faster through its hydrogen-like states.", "direct_multiphonon_cross_section_at_300_K_cm²": {"HSE06": "under 1e-24", "DD-r²SCAN": "under 1e-24", "HISS": "under 1e-24", "r²SCAN": "under 1e-24"}, "in_HSE06": {"coupling_eV_per_u½Å": 0.074, "coupling_taken_at": "As_O(+4)", "Sommerfeld_factor_at_300_K": 50.0}}, "hole_capture": {"reaction": "As_O(+4) + h⁺ → As_O(+5)", "centre": "repulsive", "energy_released_eV": {"HSE06": 2.2, "DD-r²SCAN": 3.05, "HISS": 2.72, "r²SCAN": 1.39}, "barrier_on_the_curves_eV": {"r²SCAN": 0.01}, "Marcus's_barrier_eV": {"HSE06": 0.17, "DD-r²SCAN": 0.57, "HISS": 0.36, "r²SCAN": 0.01}, "emitted_light_eV": {"HSE06": 0.94, "DD-r²SCAN": 1.75, "HISS": 1.41, "r²SCAN": 0.2}, "its_width_at_0_K_eV": {"HSE06": 0.68, "DD-r²SCAN": 0.71, "HISS": 0.72}, "absorbed_light_that_frees_the_carrier_eV": {"HSE06": 3.49, "DD-r²SCAN": 4.39, "HISS": 4.08, "r²SCAN": 2.63}, "doubts_on_the_cross_section": "A point charge overstates the repulsion of so heavy or weakly screened a carrier.", "direct_multiphonon_cross_section_at_300_K_cm²": {"HSE06": "under 1e-24", "DD-r²SCAN": "under 1e-24", "HISS": "under 1e-24", "r²SCAN": "under 1e-24"}, "in_HSE06": {"coupling_eV_per_u½Å": 0.0008, "coupling_taken_at": "As_O(+5)", "Sommerfeld_factor_at_300_K": 6.4e-10}}, "agreement_between_methods": {"the_level_lies": {"in the gap's lower half": "HSE06, DD-r²SCAN, HISS and r²SCAN"}, "the_lower_barrier_on_the_curves_is": {"the hole's": "HSE06, DD-r²SCAN, HISS and r²SCAN"}, "the_electron's_capture_is": {"inverted": "HSE06, DD-r²SCAN, HISS and r²SCAN"}, "the_hole's_capture_is": {"inverted": "HSE06, DD-r²SCAN, HISS and r²SCAN"}, "range_of_λ_among_the_hybrids_as_percent_of_its_mean": 5}, "atoms_in_HSE06": {"orbital_that_takes_the_carrier": "By Löwdin's projections at x = 0.5 and one k-point, which can make like atoms differ, it has 61% on As1 (mostly p), 6% on O2 (mostly p) and 6% on O1 (mostly p), and 0% on the half of the atoms that is furthest from the defect.", "bonds_and_near_distances_that_change_most_Å_from_+5_to_+4": ["Al4–O4 2.117 → 1.970", "Al6–O3 2.119 → 1.988", "Al3–O7 2.042 → 1.951", "O12–Al2 1.988 → 2.074", "Al5–O8 2.043 → 1.968", "Al1–O9 1.986 → 2.059"], "columns": "atom | place at x = 0, in Å from the defect's middle | move to x = 1, in Å | moments at x = 0 and 1, in μB | Bader charges likewise", "nearest_atoms": ["Al1 | 0.30 0.01 -2.90 | -0.02 0.00 0.06 | 0.00 0.02 | 2.57 2.57", "Al2 | 0.31 -0.01 2.90 | -0.03 0.00 -0.07 | 0.00 0.04 | 2.57 2.57", "As1 | -0.02 -0.01 0.00 | -0.01 0.01 0.11 | 0.00 0.53 | 1.74 1.13", "O1 | 1.06 -1.32 -0.01 | 0.02 -0.02 -0.04 | 0.00 0.06 | -1.41 -1.45", "O2 | 1.06 1.31 0.01 | 0.00 0.05 -0.01 | 0.00 0.07 | -1.41 -1.45", "O3 | -0.49 -1.42 -2.12 | 0.01 -0.08 -0.10 | 0.00 0.03 | -1.68 -1.72", "O4 | -0.49 1.42 2.12 | 0.01 0.10 0.10 | 0.00 0.05 | -1.68 -1.71", "O5 | 1.97 -0.09 2.20 | 0.00 0.00 0.01 | 0.00 0.01 | -1.72 -1.72", "O6 | 1.97 0.09 -2.20 | 0.00 0.01 -0.01 | 0.00 0.00 | -1.71 -1.72", "O7 | -0.63 -1.40 2.16 | -0.04 -0.07 0.09 | 0.00 0.05 | -1.69 -1.72", "O8 | -0.63 1.40 -2.16 | -0.03 0.04 -0.08 | 0.00 0.04 | -1.69 -1.72", "O9 | 1.08 -1.27 -4.20 | 0.02 -0.01 -0.02 | 0.00 0.00 | -1.73 -1.73", "O10 | 0.98 -1.34 4.21 | 0.00 -0.01 0.01 | 0.00 0.00 | -1.73 -1.73", "O11 | 0.98 1.34 -4.21 | 0.00 0.01 -0.01 | 0.00 0.00 | -1.73 -1.73", "O12 | 1.08 1.27 4.20 | 0.03 0.01 0.02 | 0.00 0.00 | -1.73 -1.73", "Al3 | -2.12 -1.45 3.55 | 0.01 -0.01 0.01 | 0.00 0.00 | 2.59 2.59", "Al4 | 0.27 2.82 3.51 | -0.01 -0.01 0.00 | 0.00 0.00 | 2.59 2.59", "Al5 | -2.13 1.45 -3.55 | 0.01 0.01 -0.01 | 0.00 0.00 | 2.59 2.59", "Al6 | 0.27 -2.83 -3.51 | -0.01 0.01 0.00 | 0.00 0.00 | 2.59 2.59"]}, "curves_in_HSE06": {"columns": "x | Q in u½Å | the cell's energy in eV above its own minimum, of As_O(+5) | of As_O(+4). Brackets mark a point that the curve leaves out, as one charge's electrons are changing their state there or before it, and a dash one that wasn't obtained.", "points": ["-1.71 | -2.91 | 2.606 | (6.125)", "-1.26 | -2.15 | 1.404 | 4.321", "-0.83 | -1.41 | 0.603 | 2.878", "-0.40 | -0.69 | 0.142 | 1.726", "0.00 | 0.00 | 0.000 | 0.894", "0.25 | 0.43 | 0.054 | 0.509", "0.50 | 0.85 | 0.217 | 0.229", "0.75 | 1.28 | 0.487 | 0.058", "1.00 | 1.71 | 0.865 | 0.000", "1.39 | 2.37 | 1.666 | 0.146", "1.79 | 3.05 | 2.756 | 0.608", "2.19 | 3.73 | 4.116 | 1.410", "2.60 | 4.43 | 5.789 | 2.612"]}, "host_crystal": {"primitive_cell_Å": ["-4.7596 0.0000 0.0000", "2.3798 -4.1219 0.0000", "-2.3798 1.3740 4.3321"], "supercell_matrix": [[-2, -3, -1], [0, 2, -1], [3, 0, -1]], "nearest_image_Å": 12.7, "means_over_directions_in_r²SCAN": {"optical_permittivity": 3.1, "static_permittivity": 10.1, "mean_longitudinal_optical_phonon_meV": 108}, "masses_of_one_band_and_valley_in_HSE06": {"electron": {"density_of_states": 0.38, "harmonic_mean": 0.38}, "hole": {"density_of_states": 2.1, "harmonic_mean": 0.9}}}, "notes_on_the_results": {"notes_with_values_in_HSE06_unless_they_name_another_method": ["In As_O(+5), As has left its site.", "In As_O(+4), As has left its site.", "In HSE06, DD-r²SCAN, HISS and r²SCAN the charge correction of As_O(+5) is large or fits poorly, so the level is less sure.", "In HSE06, DD-r²SCAN, HISS and r²SCAN the charge correction of As_O(+4) is large or fits poorly, so the level is less sure."]}, "run_times": ["HSE06 relaxation and search for lower electronic states in our DFT code, 3 runs (190 atoms): 20 to 28 s each on one H100.", "HSE06 in our DFT code: both charges' relaxations, the points of both curves, and the searches for lower electronic states (190 atoms): 140 s on one H100.", "HSE06 relaxation of the perfect supercell, and band edges in the primitive cell, in our DFT code (190 atoms): 22 s on one H200.", "HSE06 electron–phonon couplings with the band edges in our DFT code (190 atoms): 119 s on one H100.", "DD-r²SCAN in our DFT code: both charges' relaxations, the points of both curves, and the searches for lower electronic states (190 atoms): 185 s on one H100.", "DD-r²SCAN relaxation of the perfect supercell, and band edges in the primitive cell, in our DFT code (190 atoms): 14 s on one H200.", "HISS in our DFT code: both charges' relaxations, the points of both curves, and the searches for lower electronic states (190 atoms): 178 s on one H100.", "HISS relaxation of the perfect supercell, and band edges in the primitive cell, in our DFT code (190 atoms): 28 s on one H200.", "r²SCAN in our DFT code: both charges' relaxations, the points of both curves, and the searches for lower electronic states (190 atoms): 554 s on 32 vCPUs (AMD EPYC 9755).", "r²SCAN relaxation of the perfect supercell, and band edges in the primitive cell, in our DFT code (190 atoms): 12 s on 32 vCPUs (AMD EPYC)."]}